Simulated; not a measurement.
{"formula": "SnS2", "space_group": "P-3m1", "property": "the elastic constants, and the bulk, shear and Young's moduli", "method": {"name": "small strains, starting from the crystal as relaxed in LDA", "program": "our DFT code", "run_in": "LDA", "as_run": ["Our DFT code strained the relaxed crystal, in LDA."], "by_quantity": ["bulk modulus: LDA, Hill's mean"], "in_general": "The cell is strained slightly along each independent direction, its atoms are relaxed, and the elastic constants are read from the stresses, in the ground state's own method and magnetic order. The moduli are Hill's means for a dense polycrystal at 0 K. They say how a perfect crystal gives at first, and nothing of when it yields or breaks. Our DFT code, VASP or ABINIT gives the forces and stresses, and our own scripts fit the constants to them. Outside our DFT code they also relax the atoms, and they correct VASP's stress for its cutoff."}, "notes": ["Our DFT code strained the relaxed crystal, in LDA."], "caution": "Some of these results are doubtful; see the notes after them.", "structure": {"cell": {"a": 3.632, "c": 5.699}, "sites": [["Sn", "1a", 0, 0, 0], ["S", "2d", "1/3", "2/3", 0.2574]], "relaxed_in": "LDA", "starting_structure": "a measured one from the Crystallography Open Database"}, "values": {"bulk_modulus_in_GPa": 38, "shear_modulus_in_GPa": 24, "Young's_modulus_in_GPa": 59}, "notes_on_the_results": {"notes": ["Elastic constants in GPa (atoms relaxed under strains of about 1%, x along a and y in the plane of a and b): C₁₁ = 134, C₁₂ = 37.0, C₁₃ = 16.6, C₃₃ = 29.5, C₄₄ = 11.6, C₁₄ = −1.1.", "A polycrystal, by Hill's mean: bulk modulus 38.0 GPa, shear modulus 23.7 GPa, Young's modulus 58.9 GPa, Poisson's ratio 0.24. The crystal is so anisotropic that the mean is only a rough guide, since Reuss's and Voigt's bounds put the bulk modulus between 27.4 and 48.6 GPa and the shear modulus between 17.9 and 29.5 GPa."]}, "run_times": {"this_calculation": ["Our DFT code, LDA relaxation in a fixed cell for the elastic constants, 5 runs (3 atoms, 320 k-points): from 1 s (1 step) to 7 s (4 steps) on 4 vCPUs (AMD EPYC), summing to 24 s."]}}